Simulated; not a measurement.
{"material": "amorphous Si₇₈La₂₂ oxynitride with 16% N", "nominal_atomic_percent": {"La": 8.0, "N": 10.18, "O": 53.45, "Si": 28.36}, "how_its_cells_were_made": "The learned potential PET-MAD-S 1.6 cooled 6 melts of about 99 atoms (starting temperature 3700 to 4300 K) at 81 to 94 K/ps, with its pressure corrected to DFT's, to 45% of their starting temperature, and then to 300 K in a few ps. VASP, in r²SCAN+rVV10 without spin, then relaxed each glass's atoms and volume at 0 K. Springs kept the hot anions from pairing. So fast a quench leaves more disorder than a real glass has, and the composition may really crystallise or unmix.", "cell": "Number 4 of 6. One cell's values scatter about the glass's.", "atoms_in_the_cell": {"La": 8, "N": 10, "O": 53, "Si": 28}, "structure": {"method": "A learned potential's quench, last relaxed in r²SCAN+rVV10 by our DFT code.", "cubic_cell_side_angstrom": 11.121, "positions_angstrom": {"La": [[3.57, 3.92, 1.35], [8.07, 11.03, 3.87], [6.58, 7.29, 5.35], [9.28, 8.52, 10.51], [10.86, 8.39, 4.92], [0.48, 1.88, 3.31], [4.29, 0.78, 5.34], [1.81, 7.04, 8.88]], "N": [[5.38, 2.32, 1.29], [10.54, 10.66, 3.47], [9.57, 0.43, 9.36], [0.56, 6.24, 4.57], [0.48, 4.53, 9.82], [9.47, 9.07, 8.19], [10.24, 8.25, 1.91], [1.52, 6.43, 1.81], [7.74, 8.94, 1.34], [4.19, 3.38, 9.96]], "O": [[9.62, 4.45, 5.13], [0.4, 7.82, 10.74], [1.94, 0.68, 1.96], [0.33, 10.84, 7.39], [8.29, 2.62, 6.59], [10.12, 4.6, 1.06], [3.6, 0.78, 9.39], [4.07, 5.56, 8.41], [1.13, 8.38, 6.91], [6.47, 4.77, 9.21], [10.37, 6.65, 8.6], [7.87, 6.9, 8.4], [5.52, 10.64, 1.02], [9.02, 4.47, 8.66], [4.39, 2.2, 7.32], [0.14, 4.89, 7.1], [8.4, 6.32, 2.2], [2.6, 2.11, 4.38], [4.49, 7.09, 6.42], [5.36, 8.64, 4.07], [7.35, 10.38, 10.32], [5.89, 5.7, 3.88], [7.49, 1.17, 1.85], [3.19, 7.57, 10.48], [4.55, 3.4, 4.45], [5.71, 8.34, 10.77], [2.66, 10.51, 6.18], [10.53, 2.24, 0.08], [10.36, 10.72, 0.62], [9.02, 0.12, 6.67], [2.29, 9.7, 8.76], [9.3, 1.99, 4.2], [4.86, 5.73, 11.02], [2.87, 7.47, 3.91], [6.72, 0.59, 5.75], [5.75, 4.83, 6.3], [8.42, 8.45, 3.92], [3.47, 9.76, 2.77], [7.2, 3.51, 4.44], [1.09, 0.51, 10.08], [1.02, 3.66, 5.02], [9.2, 7.22, 6.14], [7.59, 2.01, 10.58], [3.09, 4.67, 6.14], [3.03, 10.2, 0.13], [2.7, 4.8, 3.5], [8.32, 5.97, 10.76], [4.45, 7.5, 1.79], [7.1, 0.94, 8.32], [1.2, 9.31, 1.67], [1.36, 3.42, 1.18], [5.6, 0.41, 3.46], [7.59, 3.97, 1.23]], "Si": [[9.27, 7.5, 7.69], [2.5, 10.85, 9.89], [4.09, 2.2, 8.84], [8.63, 5.19, 1.08], [2.8, 3.72, 4.79], [7.88, 0.68, 9.71], [5.77, 0.83, 1.96], [0.14, 3.77, 0.16], [9.92, 10.64, 7.89], [1.66, 9.88, 7.22], [7.03, 2.49, 0.91], [10.59, 4.95, 8.58], [4.08, 8.29, 3.19], [7.72, 1.13, 6.85], [2.51, 10.37, 1.65], [8.58, 7.95, 2.39], [5.84, 4.34, 4.7], [4.51, 7.36, 0.18], [4.9, 4.84, 9.61], [1.85, 6.24, 3.44], [10.76, 9.93, 2.03], [0.05, 4.89, 5.45], [10.71, 0.77, 10.6], [7.89, 5.48, 9.23], [4.32, 5.56, 6.76], [8.64, 3.16, 5.08], [0.66, 7.65, 1.21], [6.52, 9.55, 0.4]]}}, "density": {"method": "The volume that VASP's r²SCAN+rVV10 gave after the learned potential's quench.", "known_error": "It was 4% from the measured density (root mean square) in 45 oxide glasses and dense films.", "g_per_cm3": 3.48}, "thermal_conductivity": {"method": "Calculated by the harmonic theory of Allen and Feldman, in r²SCAN+rVV10 without spin, by our plane-wave PAW DFT code. That relaxed the cell's atoms again at its volume, to 0.003 eV/Å, and found its force constants by perturbation theory, at 500 eV and Γ. They were interpolated to 4×4×4 wavevectors, with the long-ranged forces of the Born charges. A mode's diffusivity sums its couplings to the others by the heat flux, and we gave that sum's delta function a Gaussian's standard deviation of 1.4 meV, which is four spacings of the lower half of the modes. The modes have Bose–Einstein statistics, and the structure is frozen at every temperature. Anharmonicity, the long free paths of sound waves, any electrons' heat and a film's interfaces are left out.", "known_error": "It usually reads low, and it failed its check on films. For about 55 bulk oxide glasses at room temperature, it gave a median 0.8 of the measured value, and 0.65 to 1.1 for eight in ten. About a quarter of those were measured as diffusivities, which we multiplied by our own heat capacities. For 19 oxide and nitride films the median was 0.8 too, but that range was 0.5 to 1.6, and it predicted the changes between one laboratory's films no better than assuming none. In–Zn and In–Ga–Zn oxides read 0.45 to 0.75, and no oxide of Hf or Zr could be checked. Other temperatures are nearly unchecked, and the cold values can be much lower still, as Si₃N₄'s was at 100 K.", "at_300_k_w_per_m_k": 0.724, "along_x_y_and_z_at_300_k_w_per_m_k": [0.711, 0.813, 0.647], "by_temperature_w_per_m_k": {"100 K": 0.371, "150 K": 0.506, "200 K": 0.602, "250 K": 0.672, "300 K": 0.724, "400 K": 0.795, "500 K": 0.84, "600 K": 0.869}}, "dielectric_response": {"method": "Perturbation theory in r²SCAN+rVV10 by our DFT code, on a shifted 2×2×2 mesh, with the ions' part from the harmonic modes at Γ. One soft mode can dominate that part in a cell.", "known_error": "These weren't themselves checked against measurements. In 356 oxide cells both constants were a median 2% above those of a method in VASP, whose static constant erred by about 25% against measured oxides. That one was 1.6 to 1.8 times too high for five of nine films with much La or Zr, and only 0.4 to 0.6 of the four highest measured constants, those of Nb₂O₅, SrTa₂O₆, LaLuO₃ and a bismuth borate.", "electronic_dielectric_constant": 2.96, "static_dielectric_constant": 8.42, "mean_born_charges_e": {"La": 3.96, "N": -2.22, "O": -1.87, "Si": 3.21}}, "run_times": ["r²SCAN+rVV10 relaxation, perturbation theory with a field and Allen–Feldman sums in our DFT code (99 atoms): 476 s on 16 vCPUs (AMD EPYC)."]}